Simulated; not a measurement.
{"formula": "Cs3As2Cl9", "space_group": "P-3m1", "property": "orbital make-up of the electronic states", "method": {"name": "r²SCAN+rVV10, with Löwdin's projections of the states", "program": "our DFT code", "known_error": "In our tests on 61 crystals, our DFT code and VASP agreed within 0.05 eV on a centre and 1 point on a share nine times in ten, but another choice of orbitals often changes a share by 10 to 60% of itself, and typically moves a centre by 0.1 eV, or by 0.3 for an early metal's d and 0.7 for a metal's p."}, "notes": ["Our DFT code projects the states on free atoms' orbitals, made orthogonal by Löwdin's method, and our own script averages over energy, so counts and shares are approximate.", "A shell's centre is the mean energy of the middle 80% of its filled states, over all its element's atoms, and its marks are the means around their 10% and 90% points. Its count includes its share of the bonds, so a formally empty shell has one too.", "Energies are from the valence-band top, and states are counted down to −17 eV. A shell may have gaps between its marks, so its centre is a mean and needn't be a level. Weight in a distant band can pull a mark far out, and the centre too.", "The shares of the highest filled and the lowest empty state are means over any states that are degenerate with them. Those within 0.3 eV can differ, since a flatter band nearby can outweigh that state.", "The rest of the states lies in shells that aren't named, such as most elements' outer s, or in no orbital, as between the atoms. Most metals' empty p shells aren't projected on, so their neighbours' counts and shares take in part of that weight.", "The empty d shell of Cs isn't projected on, so the other atoms' shares take in part of that weight.", "These states are calculated without spin–orbit coupling, which would split Cs 5p.", "The remaining notes are on the crystal's structure and ground state.", "The gap of a halide in r²SCAN+rVV10 is typically 25 to 35% too narrow, by our tests."], "values": {"filled_shells": {"Cs 5p": {"electrons_per_atom": 6.0, "centre_eV": -6.98, "lower_mark_eV": -7.1, "upper_mark_eV": -6.6}, "As 4s": {"electrons_per_atom": 1.9, "centre_eV": -9.57, "lower_mark_eV": -16.1, "upper_mark_eV": -0.7}, "As 4p": {"electrons_per_atom": 2.2, "centre_eV": null, "lower_mark_eV": null, "upper_mark_eV": -3.3}, "Cl 3p": {"electrons_per_atom": 5.5, "centre_eV": -2.46, "lower_mark_eV": -4.8, "upper_mark_eV": -1.4}}, "shares_within_0.3_eV_of_the_valence_band_top_percent": {"Cl 3p": 74, "As 4s": 23, "As 4p": 2, "the rest": 1}, "shares_within_0.3_eV_of_the_conduction_band_bottom_percent": {"As 4p": 60, "Cl 3p": 26, "As 4s": 1, "the rest": 12}, "shares_of_the_highest_filled_state_percent": {"Cl 3p": 74, "As 4s": 25, "the rest": 1}, "shares_of_the_lowest_empty_state_percent": {"As 4p": 57, "Cl 3p": 26, "As 4s": 3, "the rest": 14}}, "structure": {"cell": {"a": 7.311, "c": 8.918}, "sites": [["Cs", "1a", 0, 0, 0], ["Cs", "2d", "1/3", "2/3", 0.3239], ["As", "2d", "1/3", "2/3", 0.8124], ["Cl", "3e", 0.5, 0, 0], ["Cl", "6i", 0.1782, 0.8218, 0.6697]], "relaxed_in": "r²SCAN+rVV10", "starting_structure": "a calculated one from the Materials Project"}, "ground_state": {"method": "r²SCAN+rVV10", "program": "our DFT code", "energy_above_hull_meV_per_atom": 0, "magnetic_order": "none"}, "notes_on_the_results": {"notes": ["Part of As 4p lies far down, among the s bands, which pull its lower mark down to −15.0 eV, and can pull its centre too, which comes out at −5.82 eV, so neither is given as a value.", "The highest energy at which Cs 5p holds most of the states is −6.85 eV, and the next band begins 1.65 eV above that.", "The remaining notes are on the crystal's structure and ground state.", "The crystal's relaxation began in space group P321 with 14 atoms in the primitive cell, and ended within 0.03 Å of the higher symmetry of space group P-3m1."]}, "run_times": {"this_property": ["Our DFT code, r²SCAN+rVV10 single point with density of states (14 atoms, 48 k-points, 567-point k-mesh for the density of states): 19 s on 16 vCPUs (AMD EPYC)."]}}